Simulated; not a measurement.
{"formula": "K3Fe5(PO4)6", "space_group": "C2/c", "property": "Bader charges", "method": {"name": "r²SCAN+U (U = 2.5 eV on Fe), with Bader's analysis of the density", "program": "our DFT code", "known_error": "In our tests on over 100 crystals, our DFT code's and VASP's mean charges of an element differed by 0.01 e in the median, and by about 0.3 e at most, in perchlorates, where our DFT code's match a calculation with all the electrons."}, "notes": ["A Bader charge is not an oxidation state: in a salt it's usually smaller, and in an alloy it also counts how the atoms share the space.", "Our own script averages the atoms' charges, and gives any maximum of the density on a bond between two like atoms of a non-metal or metalloid to those atoms.", "The remaining notes are on the crystal's structure and ground state.", "In our tests on oxides, the gap in r²SCAN with a U missed measured ones by 0.5 eV on average, and was about as often too wide as too narrow.", "r²SCAN+U can choose the wrong magnetic order, or give one to a crystal that really has none."], "caution": "The crystal's structure or ground state is in some doubt; see the notes after the results.", "structure": {"cell": {"a": 6.484, "b": 31.124, "c": 10.731, "beta": 90.14}, "sites": [["K", "4e", 0, 0.5596, 0.25], ["K", "8f", 0.1479, 0.1382, 0.5133], ["Fe", "4c", 0.25, 0.25, 0], ["Fe", "4e", 0, 0.307, 0.25], ["Fe", "4e", 0, 0.6895, 0.25], ["Fe", "8f", 0.2468, 0.4501, 0.078], ["P", "4e", 0, 0.2184, 0.25], ["P", "4e", 0, 0.7784, 0.25], ["P", "8f", 0.1463, 0.3511, 0.002], ["P", "8f", 0.2472, 0.4696, 0.3765], ["O", "8f", 0.0043, 0.347, 0.1148], ["O", "8f", 0.013, 0.3529, 0.8826], ["O", "8f", 0.0373, 0.2547, 0.8592], ["O", "8f", 0.0381, 0.2517, 0.1413], ["O", "8f", 0.0552, 0.055, 0.5934], ["O", "8f", 0.0643, 0.4437, 0.4277], ["O", "8f", 0.1881, 0.1941, 0.7246], ["O", "8f", 0.1885, 0.809, 0.7775], ["O", "8f", 0.2066, 0.1874, 0.0024], ["O", "8f", 0.2278, 0.1076, 0.9901], ["O", "8f", 0.2259, 0.4782, 0.2351], ["O", "8f", 0.2489, 0.4848, 0.9336]], "relaxed_in": "r²SCAN+U (U = 2.5 eV on Fe)", "starting_structure": "a measured one from the Crystallography Open Database"}, "values": {"mean_charges_e": {"K": 0.9, "Fe": 2.03, "P": 3.88, "O": -1.51}, "mean_basin_volumes_Å3": {"K": 20.3, "Fe": 8.2, "P": 2.8, "O": 15.8}}, "ground_state": {"method": "r²SCAN+U", "program": "our DFT code", "energy_above_hull_meV_per_atom": 0, "magnetic_order": "antiferromagnetic"}, "notes_on_the_results": {"notes": ["The basins leave out 8% of the cell, where the density is under 0.001 electrons per bohr³.", "The remaining notes are on the crystal's structure and ground state.", "A non-collinear magnetic order, of which none was calculated, is likely to be lower."]}, "run_times": {"this_property": ["Our DFT code, r²SCAN+U single point with Bader charges (152 atoms, 18 k-points, spin-polarised): 15 min on 32 vCPUs (AMD EPYC)."]}}